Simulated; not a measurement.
{"fragment": "SiH2Cl", "formula": "SiH2Cl", "covered_by": "F*, 18 in the cell, or 14.5 a nm²", "face": "tetragonal WSi₂(112)", "about": "Part of a network of reactions for the thermal atomic layer deposition of WSi2 on itself. The slab was cut from the crystal at rev-vdW-DF2's lattice (a = 3.226, c = 7.858 Å), and is 8.4 Å thick, with its lowest 57% of atoms held and Si outermost. In rev-vdW-DF2 it had the lowest surface energy of 19 endings of 9 low-index faces that aren't polar, each in its smallest cell, at chemical potentials midway between those of the film's equilibria with its two neighbouring solids. In rev-vdW-DF2's tests of this slab with Cl, CO and an adatom, a finer k-mesh than the energies' moved an energy of adsorption by up to 0.005 eV (0.3%), a wider cell (where the site was the same) by 0.04 eV (2.4%), and more held layers by 0.09 eV (5.5%), where the percentages are of those energies' mean size. Its outer atoms shift off their symmetric places, in patterns that lie within 0.02 eV a cell of one another. The film is taken to be this form of the crystal, though it may grow in another, or be amorphous.", "method": "Plane-wave PAW DFT in our DFT code. rev-vdW-DF2 made the structures and vibrations, from starts that learned potentials proposed, and r²SCAN+rVV10, optB88-vdW and RPBE are single points on those structures. optB88-vdW is close kin to rev-vdW-DF2, so their agreement shows little. RPBE has no dispersion, so it binds large fragments too weakly, to the slab and to each other. A star marks what is adsorbed. Energies are electronic, with no zero-point energy unless they say so. PET-MAD ran with D3 dispersion. The slab is W24Si60, with its lowest 48 atoms held, in a cell of 1.24 nm² by 25 Å, with a dipole correction. Its k-mesh is 2×2 shifted for structures and 3×3 for energies, which are extrapolated from a Gaussian smearing of 0.2 eV. Each energy had a search for lower electronic states. rev-vdW-DF2's also tested for a magnet, and the other methods have spin only where it found one. In a bond or a structure the slab's atoms are marked (s) and the layer's (l), and z is from the slab's highest atom under the layer alone. Atoms count as bonded within 1.22 times the sum of their covalent radii plus 0.1 Å, and hollows of different stacking aren't told apart. Wavenumbers are with the slab held still, so by the reduced mass the stretch of a bond to one of its atoms is too low, by up to about half where that atom is much the lighter. The layer is held still too, so the stretch of a heavy atom's bond to one of its light atoms can be several times too low. The layer's copies are spectators, and whatever the equation names is added to them. Every structure has that same count, which stay whole on the slab but are arranged anew, and its energy is taken against the layer alone, as its own search arranged it, which needn't be the lowest way. What is added can squeeze the spectators into the rest of a small cell, which can cost more than on a wide face at this coverage. Only a metal atom that is added, bare or in a complex, may bond to spectators, and not if one of its ligands is their like. Any other bond to one counts as another species, and so as another step. Whether such a layer would form, or last at a process's temperature, isn't tested here.", "the_layer_alone_in_rev-vdW-DF2": {"copies_by_their_bonds": {"F to 1 Si": 12, "F to 1 Si and 1 W": 4, "F to 2 Si": 2}, "it_rebuilds_the_face": "It moves atoms of the slab by up to about 1.5 Å."}, "known_errors": ["Against 9 binding energies of H, O and small molecules on Ru, Rh and Ir, derived from measurements, the mean absolute error was 0.33 eV (29% of the mean size) in rev-vdW-DF2, 0.49 (43%) in r²SCAN+rVV10, 0.33 (29%) in optB88-vdW and 0.29 (25%) in RPBE. In rev-vdW-DF2, all of them were too strong. RPBE's error is mostly that of NH₃ and two alkanes, which it binds too weakly or not at all. In rev-vdW-DF2, 7 differences between them of over 0.2 eV (0.61 on average) were 25% off, and 100% had the right sign. So rev-vdW-DF2 missed our pass mark (0.2 eV and 25%, with differences under 50% off and 85% right in sign). Trends between faces are barely tested. No measured case had a halogen, a precursor or a large ligand, or was on Mo or a compound.", "That check is of clean faces. Among spectators only two values were checked, water's binding among O on Ru and CO's barrier to burning among O on Rh (with 0.44 of a layer, against the measured 0.5), and the mean absolute error was 0.18 eV (20% of the mean size) in rev-vdW-DF2, 0.33 (37%) in r²SCAN+rVV10, 0.18 (21%) in optB88-vdW and 0.27 (30%) in RPBE. These are too few for a pass.", "A lower arrangement may exist. A fragment that is no step's reactant has seldom had such a start.", "Of 161 random states and tops on covered faces, a search twice as long from another seed found one lower by over 0.1 eV for 29 (18%), by 1.12 eV at most, and only a higher one for 25. It found one for 1 of the 2 that had none.", "In 14 random cases with no spin in the narrower cells, VASP's r²SCAN+rVV10 gave the saddles' heights over their two ends within 0.008 eV of this program's on average (1.0% of their mean size), and 0.04 eV at worst."], "search": "The learned potential PET-MAD relaxed 124 starts, and then 64 changes to the lowest. Some were set aside, as a spectator rose out of contact with the slab (21 starts); one of the slab's atoms left its site (15 starts); it broke up (5 starts); it bonded to a spectator (3 starts). Another learned potential relaxed the lowest again. DFT relaxed 3 of the proposed structures.", "reaction": "SiH4(g) + HCl(g) → SiH2Cl* + 1.5 H2(g)", "its_energy_eV": {"covered": {"rev-vdW-DF2": -0.53, "r²SCAN+rVV10": -0.56, "optB88-vdW": -0.71, "RPBE": 0.35, "range": "1.06 eV, 197% of their mean size (0.18 eV without RPBE)", "signs": "differ, but only by RPBE's"}, "clean": {"rev-vdW-DF2": -1.7, "r²SCAN+rVV10": -1.8, "optB88-vdW": -1.76, "RPBE": -1.2}}, "rise_from_the_clean_face_eV": {"rev-vdW-DF2": 1.16, "r²SCAN+rVV10": 1.24, "optB88-vdW": 1.05, "RPBE": 1.55, "range": "0.50 eV, 40% of their mean size (0.19 eV without RPBE)", "signs": "agree"}, "in_rev-vdW-DF2": {"bonded": "Si to 1 Si", "bonded_on_the_clean_face": "Si to 1 Si", "bonds_to_the_slab_Å": {"Si1–Si(s)": [2.44]}, "own_bonds_Å": {"Si1–H2": 1.49, "Si1–H3": 1.48, "Si1–Cl4": 2.06}, "bader_charge_e": 0.25, "bader_charges_e": {"Si1": 2.16, "H2": -0.6, "H3": -0.59, "Cl4": -0.71}, "work_function_eV": {"the_layer_alone": 6.72, "with_it": 6.6}, "wavenumbers_cm-1": "52 91 118 151 252 455 531 697 776 888 2180 2224", "to_the_nearest_spectators_Å": ["H2–F(l) 2.54", "H3–F(l) 2.60", "Si1–F(l) 2.88"], "structure_Å": "Si1 0.00 0.00 1.48; H2 0.35 -1.42 1.76; H3 0.99 0.96 2.02; Cl4 -1.81 0.41 2.38; Si(s) 0.02 0.17 -0.95; F(l) -0.60 -3.49 0.63; F(l) 2.42 2.55 0.55; F(l) 2.72 -0.38 0.62"}, "notes_on_the_results": {"doubts": ["SiH2Cl*, with the layer, moves an atom of the slab by about 1.28 Å, so it doesn't simply lie on the face as that was cut."]}, "run_times": ["a search for a fragment's layers with the learned potential PET-MAD (113 atoms): 4,293 s on 16 vCPUs (AMD EPYC).", "anneals by molecular dynamics, and relaxations with a learned potential, and not DFT (102 atoms): 101 s on one shared H100.", "relaxations with a learned potential, and not DFT, 2 runs (102 to 106 atoms): 2 to 3 s each on one shared H100.", "rev-vdW-DF2 relaxation of a slab in our DFT code, 8 runs (102 to 106 atoms): 60 to 221 s each on 16 vCPUs (AMD EPYC, Intel Xeon).", "rev-vdW-DF2 single point on a slab in our DFT code, with a search for lower electronic states, 5 runs (102 to 106 atoms): 22 to 498 s each on 16 vCPUs (AMD EPYC, Intel Xeon).", "a search for a fragment's poses with the learned potential PET-MAD (88 atoms): 281 s on 16 vCPUs (AMD EPYC).", "a search for a fragment's poses among spectators with the learned potential PET-MAD (106 atoms): 1,456 s on 16 vCPUs (Intel Xeon).", "r²SCAN+rVV10 single point on a slab in our DFT code, with a search for lower electronic states, 3 runs (102 to 106 atoms): 190 to 422 s each on 16 vCPUs (AMD EPYC, Intel Xeon).", "optB88-vdW single point on a slab in our DFT code, with a search for lower electronic states, 3 runs (102 to 106 atoms): 41 to 66 s each on 16 vCPUs (AMD EPYC, Intel Xeon).", "RPBE single point on a slab in our DFT code, with a search for lower electronic states, 3 runs (102 to 106 atoms): 36 to 81 s each on 16 vCPUs (Intel Xeon).", "rev-vdW-DF2 force constants of an adsorbate by finite differences in our DFT code (106 atoms): 668 s on 16 vCPUs (Intel Xeon)."]}